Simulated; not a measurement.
{"formula": "Sr2Au15Sn2", "space_group": "R-3m", "property": "Mössbauer parameters", "of": {"nucleus": "197Au"}, "method": {"name": "r²SCAN", "program": "dft", "known_error": "Those of linear gold(I) were 11 to 38% too small, and those of square-planar gold(III) up to 1.9 mm/s off, most of all where the measured one is near zero."}, "notes": ["Spin–orbit coupling is left out, which can move the gradients at and beside Au and Sn. In our tests it moved some heavy elements' by next to nothing, and Bi's in Bi₂Se₃ by over half."], "values": {"sites": {"Au1": {"isomer_shift_mm_per_s": null, "quadrupole_splitting_mm_per_s": -1.64, "Vzz_1e21_V_per_m2": -14.8, "asymmetry": 0.52, "Vzz_axis": "at right angles to c"}, "Au2": {"isomer_shift_mm_per_s": null, "quadrupole_splitting_mm_per_s": -2.42, "Vzz_1e21_V_per_m2": -22.5, "asymmetry": 0.29, "Vzz_axis": "along c"}, "Au3": {"isomer_shift_mm_per_s": null, "quadrupole_splitting_mm_per_s": -2.03, "Vzz_1e21_V_per_m2": -17.9, "asymmetry": 0.65, "Vzz_axis": "at right angles to c"}}}, "structure": {"cell": {"a": 9.869, "c": 13.916}, "sites": [["Sr", "6c", 0, 0, 0.3499], ["Au", "9d", 0.5, 0, 0.5], ["Au", "18f", 0.3299, 0, 0], ["Au", "18h", 0.1637, 0.8363, 0.4976], ["Sn", "6c", 0, 0, 0.1011]], "relaxed_in": "r²SCAN", "starting_structure": "a calculated one from the Alexandria database"}, "ground_state": {"method": "r²SCAN", "program": "dft", "energy_above_hull_meV_per_atom": 25, "magnetic_order": "none"}, "notes_on_the_results": {"notes": ["The parameters are for atoms at rest. Velocities are for the γ ray of 77.3 keV. The splitting has the sign of eQVzz, for the ground level's tabulated quadrupole moment Q of +547 mb (Stone, IAEA, INDC(NDS)-0833, 2021). A site's number counts its element's sites in the structure's order.", "At Au1 the isomer shift comes out as +0.29 mm/s.", "At Au2 the isomer shift comes out as +1.37 mm/s.", "At Au3 the isomer shift comes out as +0.63 mm/s.", "By Löwdin's projections in the DFT code, Au1's d orbitals hold 9.72 electrons, and dxy + dx²−y² − (dxz + dyz)/2 − dz² is 0.00, with z along the axis of Vzz; Au2's d orbitals hold 9.76 electrons, and dxy + dx²−y² − (dxz + dyz)/2 − dz² is +0.04, with z along the axis of Vzz; Au3's d orbitals hold 9.72 electrons, and dxy + dx²−y² − (dxz + dyz)/2 − dz² is +0.02, with z along the axis of Vzz. These counts move charge from anions to cations, so they compare only between sites with like neighbours, and to about 0.03 electron. A positive imbalance makes Vzz more positive, but uneven p orbitals, which aren't counted, often outweigh it.", "The isomer shift is against a source in Pt, from the density at the nucleus by a straight line that is fitted to the measured shifts of 12 sites. It misses those by nearly a fifth of their range, so the shift isn't given as a value."]}, "run_times": {"this_property": ["r²SCAN single point with electric field gradients (19 atoms, 9×9×9 k-mesh): 42 s on 16 vCPUs (Intel Xeon).", "r²SCAN single point with electric field gradients on a coarser k-mesh as a check (19 atoms, 256 k-points): 2.4 min on 4 vCPUs (Intel Xeon).", "r²SCAN single point (19 atoms, 256 k-points): 48 s on 16 vCPUs (Intel Xeon).", "Together these used 34 vCPU-minutes."]}}